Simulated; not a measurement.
{"formula": "C10H9Cl2N3Zn", "space_group": "P-1", "property": "effective masses", "method": {"name": "r²SCAN+rVV10 without spin–orbit coupling or phonons, as the bare bands' conductivity masses, averaged over each edge's carriers at 300 K", "program": "The DFT code and BoltzTraP2 26.3.1"}, "notes": ["A carrier's mass is the harmonic mean over directions.", "The distance to the next band is the least at one k-point, among the states within 0.1 eV of the edge.", "A density-of-states mass gives the effective density of states at 300 K, and can lie under the conductivity mass where a band isn't parabolic.", "Coordinates of k are in the reciprocal axes of the conventional cell.", "The remaining notes are on the crystal's structure and ground state.", "In a crystal of molecules, the gap in r²SCAN+rVV10 was typically 35 to 45% narrower than by G₀W₀ in our tests."], "values": {"electron_mass_mₑ": 8.2, "electron_masses_by_direction_mₑ": {"at 11° from [10−1]": 3.6, "at 27° from the normal to the bc plane": 17, "at 6° from b": 33}, "electron_density_of_states_mass_mₑ": 7.0, "effective_density_of_conduction_states_at_300_K_per_cm3": 4.7e+20, "conduction_bottom_at": "Γ", "distance_to_the_next_conduction_band_eV": 0.01, "hole_mass_mₑ": 7.9, "hole_masses_by_direction_mₑ": {"at 16° from [1−10]": 4.5, "at 21° from a": 7.5, "at 2° from the normal to the ab plane": 44}, "hole_density_of_states_mass_mₑ": 7.3, "effective_density_of_valence_states_at_300_K_per_cm3": 5e+20, "valence_top_at": "zone-boundary point k = (0.5, 0.5, 0)", "distance_to_the_next_valence_band_eV": 0.03}, "structure": {"cell": {"a": 7.22, "b": 8.484, "c": 9.268, "alpha": 75.61, "beta": 89.97, "gamma": 83.91}, "sites": [["Zn", "2i", 0.2407, 0.3099, 0.3442], ["C", "2i", 0.1468, 0.1626, 0.8037], ["C", "2i", 0.1534, 0.1803, 0.6523], ["C", "2i", 0.1966, 0.2902, 0.8608], ["C", "2i", 0.2459, 0.4302, 0.7648], ["C", "2i", 0.2443, 0.4418, 0.6111], ["C", "2i", 0.2683, 0.6165, 0.1258], ["C", "2i", 0.2927, 0.6454, 0.3668], ["C", "2i", 0.3089, 0.7734, 0.0644], ["C", "2i", 0.333, 0.8077, 0.3125], ["C", "2i", 0.3424, 0.8705, 0.1612], ["N", "2i", 0.2022, 0.3167, 0.5567], ["N", "2i", 0.2618, 0.5514, 0.274], ["N", "2i", 0.288, 0.5865, 0.5191], ["H", "2i", 0.1026, 0.0519, 0.8742], ["H", "2i", 0.119, 0.0837, 0.6027], ["H", "2i", 0.1935, 0.2794, 0.98], ["H", "2i", 0.2829, 0.5335, 0.8033], ["H", "2i", 0.2386, 0.5358, 0.0566], ["H", "2i", 0.3203, 0.6694, 0.5761], ["H", "2i", 0.3153, 0.8168, 0.9447], ["H", "2i", 0.3578, 0.8807, 0.3899], ["H", "2i", 0.3749, 0.9954, 0.1198], ["Cl", "2i", 0.0167, 0.2113, 0.2447], ["Cl", "2i", 0.4802, 0.8196, 0.6875]], "relaxed_in": "r²SCAN+rVV10", "starting_structure": "a measured one from the Crystallography Open Database"}, "ground_state": {"method": "r²SCAN+rVV10", "program": "dft", "energy_above_hull_meV_per_atom": 186, "magnetic_order": "none"}, "notes_on_the_results": {"on_the_method": {"known_error": "We have no test on crystals of molecules or on bands as narrow as its electrons' and holes', whose masses depend strongly on the functional, and whose real carriers often hop as small polarons."}}, "run_times": {"this_property": ["r²SCAN+rVV10 single point with band energies, 5 runs (50 atoms, 24 k-points): from 23 s (bands at 50 k-points) to 40 s (bands at 320 k-points) on 16 vCPUs, summing to 2.6 min.", "BoltzTraP2, band interpolation and Boltzmann transport (50 atoms, 6 bands, 424 irreducible k-points): 6 s on 4 vCPUs (AMD EPYC).", "Together these used 43 vCPU-minutes."]}}